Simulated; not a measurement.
{"material": "amorphous Ni₅₆Si₂₃Mo₂₁", "nominal_atomic_percent": {"Mo": 21.0, "Ni": 56.0, "Si": 23.0}, "how_its_cells_were_made": "The learned potential PET-MAD-S 1.6 cooled 6 melts of about 100 atoms (starting temperature 2100 to 2300 K) at 23 to 26 K/ps, with its pressure corrected to DFT's, to 45% of their starting temperature, and then to 300 K in a few ps. VASP, in r²SCAN at one k-point, without spin, then relaxed each glass's atoms and volume at 0 K. So fast a quench leaves more disorder than a real glass has, and the composition may really crystallise or unmix.", "cell": "Number 5 of 6. One cell's values scatter about the glass's.", "atoms_in_the_cell": {"Mo": 21, "Ni": 56, "Si": 23}, "structure": {"method": "A learned potential's quench, relaxed in r²SCAN by VASP.", "cubic_cell_side_angstrom": 10.597, "positions_angstrom": {"Mo": [[8.35, 4.24, 5.83], [4.89, 6.35, 5.05], [0.64, 8.4, 2.4], [1.05, 7.32, 7.77], [9.47, 7.58, 10.33], [5.13, 1.56, 4.96], [3.09, 5.9, 9.63], [5.77, 0.28, 7.15], [7.51, 0.51, 1.31], [3.25, 8.55, 8.56], [7.27, 0.18, 4.1], [1.72, 9.99, 4.27], [1.67, 1.7, 7.78], [8.51, 8.87, 2.11], [0.74, 3.77, 5.47], [9.74, 4.27, 3.56], [10.18, 9.97, 0.31], [6.99, 2.8, 3.37], [2.22, 4.38, 7.66], [3.32, 0.02, 6.59], [7.08, 6.52, 6.31]], "Ni": [[5.48, 4.44, 10.06], [9.69, 2.41, 6.98], [2.56, 1.95, 5.15], [6.08, 1.43, 9.65], [5.23, 0.86, 2.6], [2.09, 6.03, 5.55], [7.58, 5.86, 10.38], [5.91, 3.98, 5.39], [0.6, 9.67, 6.61], [9.18, 1.92, 4.53], [10.01, 0.76, 8.67], [2.74, 6.89, 1.57], [9.63, 4.4, 0.45], [4.93, 7.32, 2.67], [2.83, 8.33, 5.91], [0.94, 3.14, 1.33], [7.41, 3.11, 0.42], [3.51, 4.14, 5.35], [3.49, 9.5, 2.29], [3.34, 4.35, 1.13], [0.75, 1.96, 3.49], [8.79, 0.04, 6.54], [7.11, 5.47, 3.94], [4.05, 2.82, 9.24], [6.88, 8.03, 4.07], [10.21, 5.99, 5.66], [5.17, 8.33, 6.87], [4.99, 10.5, 0.47], [0.45, 5.63, 9.47], [0.16, 3.15, 9.2], [9.58, 9.29, 4.46], [3.24, 1.72, 0.91], [9.22, 8.02, 6.47], [8.89, 6.24, 8.2], [3.64, 0.46, 9.1], [1.36, 0.27, 1.86], [7.14, 6.84, 1.95], [1.29, 9.86, 8.88], [4.82, 4.87, 7.45], [9.23, 2.32, 2.04], [5.48, 6.91, 8.98], [1.0, 6.03, 3.39], [6.81, 8.4, 0.17], [9.55, 6.39, 1.99], [4.76, 9.4, 4.55], [7.36, 2.0, 5.95], [7.91, 10.32, 9.52], [5.62, 4.72, 2.11], [4.23, 8.24, 0.2], [4.21, 3.05, 3.14], [3.49, 5.45, 3.29], [8.48, 3.67, 8.84], [7.46, 8.29, 8.23], [6.19, 2.98, 7.78], [1.41, 7.81, 10.39], [1.26, 1.24, 10.23]], "Si": [[3.55, 6.59, 7.19], [6.88, 5.1, 8.35], [5.26, 6.34, 0.61], [7.2, 9.09, 6.01], [2.52, 9.87, 0.24], [0.4, 1.09, 5.64], [9.32, 1.96, 10.44], [7.88, 1.55, 8.16], [2.14, 3.45, 10.07], [3.06, 1.09, 3.13], [4.03, 2.58, 7.03], [0.68, 7.86, 5.12], [10.27, 4.63, 7.57], [2.01, 3.82, 3.24], [2.92, 7.73, 3.73], [5.63, 9.41, 9.16], [5.32, 2.58, 1.01], [5.9, 9.28, 2.29], [7.91, 4.72, 1.85], [9.69, 9.12, 8.36], [8.92, 6.94, 4.1], [0.97, 5.6, 1.08], [9.86, 0.3, 2.89]]}}, "density": {"method": "The volume that VASP's r²SCAN gave after the learned potential's quench.", "known_error": "Against 31 measured amorphous metals it was 3% high on average, and its root-mean-square error in a change was 9%.", "g_per_cm3": 8.3}, "resistivity": {"method": "Calculated by the Kubo–Greenwood formula, in r²SCAN without spin, by our plane-wave PAW DFT code, at 500 eV on a shifted 3×3×3 mesh. The formula's delta function is broadened to a half-width of 0.1 eV at 1/e of its height. The conductivity is averaged over the axes. The structure is VASP's relaxed one, with no thermal motion, so the temperature enters only by the Fermi function. Spin–orbit coupling, localisation beyond the cell, and a real sample's impurities, voids and surfaces are left out.", "known_error": "It narrowly missed our bar on 93 measured amorphous metals with under 40% of Mn, Fe and Co. It was about 10% low on average, and the root-mean-square error of the logarithm was 26% (32% among films), against 53% for one constant. By a split made afterwards, the 71 that are based on transition metals give 21% against 28%, with 83% of clearly different pairs in the right order, where our bar is 85%. All ten that measure over 300 µΩ cm came out at 0.4 to 0.7 of that. Only one of the 93 held nitrogen, and none was a boride or phosphide of an early transition metal.", "cautions": ["Some of these results are doubtful; see the notes after them."], "at_300_k_microohm_cm": 172.0, "at_other_broadenings_microohm_cm": {"0.05 eV": 177.0, "0.2 eV": 157.0, "0.4 eV": 151.0}, "notes_on_the_results": {"cautions": ["In this cell, the program found no broadening at which the conductivity is level at 300 K.", "Among the checked alloys that were calculated at 100 to 200 µΩ cm, one constant did as well as this method (22%), so a small difference from another such alloy may not be real."]}}, "density_of_states": {"method": "Our sums over the same levels, in r²SCAN without spin, by our plane-wave PAW DFT code, each broadened by exp(−x²/s²) with s = 0.15 eV, and counting both spins.", "known_error": "It wasn't checked against measurements. A measured Sommerfeld coefficient is larger than the bare one, by the electrons' coupling to vibrations and spins.", "at_the_fermi_level_per_ev_and_atom": 0.66}, "run_times": ["r²SCAN ground state and Kubo–Greenwood sums in our DFT code (100 atoms): 172 s on 16 vCPUs (AMD EPYC)."]}